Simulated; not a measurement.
{"formula": "BaMo4O8(PO4)2", "space_group": "I-42m", "property": "point defect", "of": {"defect": "K on Ba's site"}, "method": {"name": "r²SCAN supercell at one k-point, searched from several starting structures in PBEsol, corrected for its size, and set against HSE06's band edges", "program": "VASP 6.6.1, with our DFT code for the band edges and the permittivity, and pydefect 0.10.1 for the correction", "known_error": "Twenty-four acceptors' levels were 0.26 eV from measured ones on average, and mostly too deep, and localised holes were up to 0.8 eV too deep; formation energies were 0.5 eV off for Schottky and Frenkel pairs, nearly all in halides, and a like calculation of neutral oxygen vacancies was 0.8 eV off."}, "notes": ["Charges from +1 to −1 were calculated, in a supercell of 92 atoms whose images lie 10.6 Å apart. There, at one mean-value k-point, away from Γ, VASP relaxed nine defect structures with PBEsol, and then, with r²SCAN, the best at each charge that the defect held. A relaxation stops, often at its first step in the second functional, once it is predicted to gain under 4 meV more in the first or 8 meV in the second, and that gain is counted. One that runs out of steps may have up to 50 meV left. The size correction (after Kumagai and Oba) uses a static permittivity of 7.6 to 9.0 by axis.", "Only the nearest neighbours are listed, so longer bonds may be left out. In such a compound of Mo, HSE06's gap may be too wide as well as too narrow, and the levels' depths err with it. The edges' error also passes into the formation energies of charged states, and of those with a shallow or localised carrier.", "The remaining notes are on the crystal's structure and ground state.", "The gap in r²SCAN is typically 20 to 30% too narrow, by our tests."], "caution": "Some of these results are doubtful; see the notes after them.", "values": {"host_band_gap_eV": 3.21, "stable_charges": [0, -1], "further_charges_may_be_stable": true, "transition_levels": [{"charges": "0/-1", "above_valence_band_eV": 1.48, "below_conduction_band_eV": 1.74, "kind": "hole localised at the defect"}], "formation_energy_with_fermi_level_at_valence_band_top_eV": {"0": 0.46, "-1": 1.94}, "formation_energy_with_fermi_level_in_mid_gap_eV": 0.33, "growth_for_these_energies": {"favours_the_defect": "most", "chemical_potentials_from_elements_at_0_K_eV": {"K": -3.08, "Ba": -6.09}, "in_equilibrium_with": ["solid MoO₂ from the Materials Project", "solid KMo₈O₁₆(PO₄)₄ (structure by analogy)", "solid KMo₆O₁₄(PO₄)₂ (structure by analogy)", "solid K₂Mo₂O₄(P₂O₇) from the Materials Project"]}, "unpaired_electrons": {"0": 1, "-1": 0}, "capture_of_a_carrier": {"charge_before": 0, "captures": "electron", "zero_phonon_line_eV": 1.73, "relaxation_energy_eV": 0.94, "mean_phonon_energy_meV": 75, "huang_rhys_factor": 12.5, "classical_barrier_to_nonradiative_capture_eV": 0.17, "emission_peak_if_radiative_eV": 0.79, "emission_width_at_300_K_eV": 0.66}}, "structure": {"cell": {"a": 7.475, "c": 11.254}, "sites": [["Ba", "2a", 0, 0, 0], ["Mo", "8i", 0.1219, 0.1219, 0.3697], ["P", "4c", 0, 0.5, 0], ["O", "8i", 0.1291, 0.1291, 0.5865], ["O", "8i", 0.1411, 0.1411, 0.2211], ["O", "16j", 0.1144, 0.3744, 0.9222]], "relaxed_in": "r²SCAN", "starting_structure": "a measured one from the Crystallography Open Database"}, "ground_state": {"method": "r²SCAN", "program": "our DFT code", "energy_above_hull_meV_per_atom": 0, "magnetic_order": "none"}, "notes_on_the_results": {"notes": ["Aligned by the mean electrostatic potential, HSE06's valence-band top lies 0.63 eV below r²SCAN's, and its conduction-band bottom 0.26 eV above r²SCAN's, whose gap is 2.32 eV with the supercell's settings. Unless it is said below, a deep level stays put while those edges move, so its depth changes by that edge's shift.", "At the level (0/−1) the hole is localised on and around one Mo (one with 6 O neighbours). Its energy is taken from the orbital that it empties, in the distorted cell with that orbital filled, since r²SCAN would spread it out, and moves with the valence-band top from r²SCAN to HSE06. It isn't known whether the defect can turn positive, since no starting structure put a second hole into the first one's distortion.", "At a charge of −1, it has 12 O at 2.94 to 3.11 Å, where Ba had 12 O at 2.90 to 3.05 Å. At a charge of 0 the defect has the localised hole. 36% of its orbital is on one Mo, with 36% on another Mo and 12% in all on two O nearby. The first Mo's 6 bonds to O, of 1.69 to 2.44 Å, shorten by between 0.00 and 0.07 Å.", "At a charge of 0 the defect can capture an electron from the conduction-band bottom, which frees 1.73 eV. The atoms then move, by 1.8 amu^½ Å in mass-weighted distance, and give 0.94 eV to phonons, so the emission peaks at 0.79 eV. Of that relaxation, 0.22 eV is the correction for the cell's size, mostly for the ions' polarisation beyond it. The motion and its forces are only those within the cell. By the forces that set off that motion, the phonons' mean energy is 75 meV, and so the Huang–Rhys factor is 13. That makes the band 0.63 eV wide at half its height in the cold, and 0.66 eV at 300 K. The two states' parabolas cross 0.17 eV up, which is the classical barrier to capture without light. Any error in HSE06's gap passes into these energies. Stiff modes rule the phonons' mean energy, so the Huang–Rhys factor is a lower bound. The electron is taken from its band's edge, though by this method it first traps itself in this crystal, by 0.57 eV, which would lower the zero-phonon line by as much. In our tests in GaN, this method's emission peaks were 0.15 to 0.9 eV too low.", "At a charge of +1, r²SCAN's own state would be stable. It is left out, since this method can't put a further hole's energy on the same footing as the trapped first one's, so the defect may well turn positive.", "These further numbers aren't settled. A state at a charge of +1 isn't counted, since this method can't put a further, loosely held hole on the same footing as the trapped first one. If it is counted, then by r²SCAN's own states, at +1, 0 and −1, without the trapped one, (+1/0) lies 0.64 eV above the valence-band top.", "By this method a hole also traps itself in the perfect crystal, by 0.81 eV, so no more than the rest of its depth binds it to the defect.", "O₂ is taken as no richer than at 1000 K and 1 bar, and all else is at 0 K. With the Fermi level less than 1.28 eV below the conduction-band bottom its energy is below zero, so it would form until it had pushed the Fermi level back."]}, "run_times": {"this_property": ["Our DFT code, r²SCAN single point (23 atoms, 3×3×3 k-mesh): 10 s on 4 vCPUs (AMD EPYC).", "Our DFT code, HSE06 single point with band energies (23 atoms, 3×3×3 k-mesh, bands at 5 k-points): 2.1 min on 16 vCPUs (AMD EPYC).", "Our DFT code, r²SCAN single point with band energies (23 atoms, 75 k-points, bands at 4 k-points): 17 s on 4 vCPUs (AMD EPYC).", "Our DFT code, r²SCAN DFPT Γ-point phonons, permittivity and Born charges with their ground state (23 atoms, 75 k-points, further k-points of its own for the field's response): 71 s on 16 vCPUs (AMD EPYC).", "pydefect, finite-size charge corrections, 14 runs: 2 to 4 s each on 4 vCPUs, summing to 40 s.", "Its runs, timed or not, include those on the perfect crystal, and any on an element, but not those behind its hull of competing phases."]}}